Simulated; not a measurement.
{"formula": "Zr0.625Ru0.375O2", "space_group": "Pbcn", "property": "random alloy", "of": {"alloy": "Zr1-xRuxO2", "x": 0.375}, "method": {"name": "r²SCAN on a special quasirandom cell of 48 atoms, at 0 K and without the entropy of mixing; the gap is HSE06's without spin–orbit coupling, from that cell's highest filled level to its lowest empty one", "program": "The DFT code, and icet 4.0 for the arrangement", "known_error": "In our one test on a magnet of a 4d or 5d metal HSE06's gap was about 2 eV wider than the measured one, and in 44 magnetic insulators of 3d metals it missed by 0.7 eV on average."}, "notes": ["The gap is that of one small arrangement, whose outermost levels may lie on a few atoms, so it can differ in a larger cell.", "Without a U, r²SCAN's gap in a compound with moments on an open d shell can be several times too narrow, or missing.", "HSE06 can hold up the moments of an open d shell, and open a false gap in a compound that is really a metal, or make a real gap far too wide.", "r²SCAN can choose the wrong magnetic order for an end member, or give one to a crystal that really has none.", "Spin–orbit coupling is left out, though it is strong on Ru, and can change or remove the moments, and with them the order and any gap.", "The distances are means over each shared site's 6 nearest atoms.", "The formation energy is relative to ω-Zr (lower in r²SCAN than its usual form), hcp Ru and O₂ molecules."], "values": {"band_gap_eV": 1.57, "mixing_energy_meV_per_atom": 102.3, "interaction_parameter_eV_per_shared_site": 1.31, "formation_energy_eV_per_atom": -2.668, "net_spin_moment_μB_per_atom": 0.0, "mean_sizes_of_spin_moments_in_atomic_spheres_μB": {"Ru": 1.09, "O": 0.05}, "density_g_per_cm3": 5.96, "volume_Å3_per_atom": 11.8, "volume_above_vegards_law_percent": 5.3, "mean_nearest_neighbour_distances_Å": {"Zr–O": 2.1, "Ru–O": 2.01}}, "structure": {"cell": {"a": 4.809, "b": 5.658, "c": 5.202}, "sites": [[{"Zr": 0.625, "Ru": 0.375}, "4c", 0, 0.1709, 0.25], ["O", "8d", 0.2273, 0.1085, 0.5786]], "relaxed_in": "r²SCAN", "starting_structure": "one between the relaxed ZrO2 and RuO2, both begun in the structure of ZrO2, which is a measured one from the Crystallography Open Database"}, "ground_state": {"method": "r²SCAN", "program": "dft", "energy_above_hull_meV_per_atom": 118}, "notes_on_the_results": {"notes": ["RuO2 keeps this space group, but differs much from ZrO2 in its atoms' places or its cell's shape, and the mixing energy and Vegard's law are taken from that form.", "Among measured and predicted phases the hull is of ZrO2 (P2_1/c) and RuO2 (P4_2/mnm), and lies 16 meV per atom below those end members.", "The cell's spins were started in the antiferromagnetic order that was found for RuO2. No other start was tried, so a lower state may exist, and a real alloy's spins may be disordered. The mixing energy is taken from each end member's own lowest state, which for ZrO2 has no moments.", "The search for the arrangement kept half of the Ru atoms on the sites of each direction of spin, as a random alloy has them on average. The cell is partly ordered, since its pairs' correlations miss a random alloy's by up to 0.56, so its mixing energy may differ from a random alloy's.", "The structure is the supercell's average, in ZrO2's symmetry, and the atoms lie up to 0.20 Å from its sites. A learned potential took the relaxation's first steps, and DFT finished it."]}, "run_times": {"this_property": ["r²SCAN single point, 4 runs (12 atoms): from 11 s (72 k-points, spin-polarised) to 20 s (280 k-points) on 4 vCPUs, summing to 59 s.", "r²SCAN single point (48 atoms, 180 k-points, spin-polarised): 20 min on 16 vCPUs (Intel Xeon).", "r²SCAN relaxation (12 atoms, 72 k-points, 5 steps): 11 s on 4 vCPUs (Intel Xeon).", "r²SCAN relaxation (48 atoms, 4×4×4 k-mesh, spin-polarised, 6 steps): 5.2 min on 16 vCPUs (Intel Xeon).", "r²SCAN single point with band energies, 4 runs: from 6 s (12 atoms, 72 k-points, bands at 148 k-points) to 26 min (48 atoms, 180 k-points, bands at 143 k-points, spin-polarised) on 16 vCPUs (Intel Xeon), summing to 43 min.", "r²SCAN single point with band energies, 2 runs (12 atoms, 72 k-points): 5 s (bands at 31 k-points) and 10 s (bands at 10 k-points) on 4 vCPUs (Intel Xeon).", "The learned potential PET-MAD, first guess at the structure, which DFT may not use (12 atoms): 11 s on 4 vCPUs (AMD EPYC).", "r²SCAN relaxation, 14 runs: from 5 s (12 atoms, 120 k-points, 2 steps) to 36 s (24 atoms, 168 k-points, spin-polarised, 8 steps) on 16 vCPUs (AMD EPYC), summing to 4.5 min.", "r²SCAN single point, 19 runs (12 atoms): from 8 s (160 k-points, light settings) to 29 s (160 k-points, spin-polarised, light settings) on 4 vCPUs (AMD EPYC), summing to 5.3 min.", "r²SCAN single point, 26 runs: from 7 s (24 atoms, 80 k-points, spin-polarised, light settings) to 35 s (12 atoms, 720 k-points, spin-polarised) on 16 vCPUs (AMD EPYC), summing to 5.6 min.", "r²SCAN single point with band energies, 3 runs (12 atoms, 720 k-points, spin-polarised): from 27 s (bands at 15 k-points) to 48 s (bands at 497 k-points) on 16 vCPUs (AMD EPYC), summing to 1.8 min.", "The learned potential PET-OMat, relaxations of the shaken end members, with the choice of their supercell (48 atoms): 39 s on 4 vCPUs (AMD EPYC).", "icet and the learned potential PET-OMat, search for a special quasirandom structure, and its relaxation to start DFT from, 2 runs (48 atoms): 78 to 85 s each on 4 vCPUs (AMD EPYC).", "HSE06 single point with band energies (48 atoms, 3×3×3 k-mesh, bands at 5 k-points, spin-polarised): 8.3 min on 32 vCPUs (Intel Xeon).", "Together these used 26 vCPU-hours.", "Its runs, timed or not, include those on its pure end members."]}}